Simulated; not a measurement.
{"formula": "Ta6C3N", "space_group": "R3", "property": "surface energy and work function", "of": {"face": "(1 0 -1 0)", "terminations": ["Ta6C3N, with Ta6C3N at 1.56 Å beneath it as cut", "Ta6C3N, with Ta6C3N at 1.56 Å beneath it as cut"]}, "method": {"name": "r²SCAN on a slab", "program": "dft", "known_error": "In our r²SCAN tests, work functions were 0.2 eV too low on average and up to 0.7 (37 faces of 16 crystals), and five elements' mean surface energies within 21% of measurement; compounds' are untested."}, "notes": ["The surface stress is rough: in our test on one face of a metal, it went from 0.8 to 1.9 N/m with the mesh and the thickness.", "The slab's two sides end in the same planes, but their atoms may lie differently, so its energy and stress are their means, and any pair of numbers has one for each.", "The slab is bare and stoichiometric. A learned potential (PET-OMat) chose its cut and starting positions, from which r²SCAN relaxed it, with its middle held. A reconstruction may have been missed, and no other thickness was tried.", "The values leave out spin–orbit coupling."], "values": {"mean_surface_energy_J_per_m2": 3.46, "work_function_eV": [4.02, 4.05], "mean_tensile_surface_stress_averaged_over_directions_N_per_m": 0.4, "outer_atoms_move_out_from_slab_middle_A": [{"Ta": {"least": -0.21, "greatest": -0.11}, "C": 0.02, "N": -0.06}, {"Ta": -0.14, "C": 0.02, "N": -0.03}]}, "structure": {"cell": {"a": 5.401, "c": 15.026}, "sites": [["Ta", "9b", 0, 0.3268, 0], ["Ta", "9b", 0.0081, 0.6688, 0.1668], ["C", "3a", 0, 0, 0.0898], ["C", "3a", 0, 0, 0.4104], ["C", "3a", 0, 0, 0.9098], ["N", "3a", 0, 0, 0.5913]], "relaxed_in": "r²SCAN", "starting_structure": "a calculated one from the Alexandria database", "slab": {"atoms": 70, "thickness_A": 10.9, "surface_cell": {"a": 5.4, "b": 15.03, "gamma": 90.0}}}, "ground_state": {"method": "r²SCAN", "program": "dft", "energy_above_hull_meV_per_atom": 74, "magnetic_order": "none"}, "notes_on_the_results": {"notes": ["The cut breaks 44.4 Ta–Ta (3.05 to 3.17 Å), 14.8 Ta–C (2.15 to 2.23 Å) and 4.9 Ta–N (2.14 to 2.23 Å) bonds per nm², for the two new faces together.", "Another cut of this face gives 3.39 J/m², as the mean of its two sides."]}, "run_times": {"this_property": ["The learned potential PET-OMat, first guess at the structure, which DFT may not use (10 atoms): 8 s on 4 vCPUs (AMD EPYC).", "The learned potential PET-OMat, screening and relaxations of candidate slabs, 3 runs (at most 112 atoms): from 44 s (1 face) to 6.2 min (14 faces) on 16 vCPUs (AMD EPYC), summing to 8.2 min.", "r²SCAN relaxation in a fixed cell, 5 runs (cell with vacuum): from 17 s (30 atoms, 49 k-points, 5 steps) to 6.2 min (70 atoms, 21 k-points, 7 steps) on 16 vCPUs, summing to 13 min.", "r²SCAN single point, 9 runs: from 21 s (30 atoms, 100 k-points, cell with vacuum) to 2.1 min (60 atoms, 60 k-points, cell with vacuum) on 16 vCPUs, summing to 12 min.", "Together these used 9.0 vCPU-hours.", "These runs were for 5 cuts of its faces together."]}}